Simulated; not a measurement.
{"formula": "Sc3AgZn2", "space_group": "P4/mmm", "property": "surface energy and work function", "of": {"face": "(0 0 1)", "terminations": ["Sc, with Zn at 1.67 Å beneath it as cut", "Ag, with Sc at 1.75 Å beneath it as cut"]}, "method": {"name": "r²SCAN on a slab", "program": "dft", "known_error": "In our r²SCAN tests, work functions were 0.2 eV too low on average and up to 0.7 (37 faces of 16 crystals), and five elements' mean surface energies within 21% of measurement; compounds' are untested."}, "notes": ["The surface stress is rough: in our test on one face of a metal, it went from 0.8 to 1.9 N/m with the mesh and the thickness.", "The cut breaks 35.6 Sc–Ag (2.95 Å), 8.9 Ag–Zn (3.43 Å) and 8.9 Sc–Sc (3.51 Å) bonds per nm², for the two new faces together.", "The slab's two sides differ, so its energy and stress are their means, and any pair of numbers is in the order of the terminations.", "The slab is bare and stoichiometric. A learned potential (PET-OMat) chose its cut and starting positions, from which r²SCAN relaxed it, with its middle held. A reconstruction may have been missed, and no other thickness was tried."], "values": {"mean_surface_energy_J_per_m2": 1.44, "work_function_eV": [3.29, 4.15], "mean_tensile_surface_stress_averaged_over_directions_N_per_m": 1.6, "outer_atoms_move_out_from_slab_middle_A": [{"Sc": -0.08}, {"Ag": -0.05}]}, "structure": {"cell": {"a": 3.353, "c": 10.109}, "sites": [["Sc", "1a", 0, 0, 0], ["Sc", "2g", 0, 0, 0.3265], ["Ag", "1d", 0.5, 0.5, 0.5], ["Zn", "2h", 0.5, 0.5, 0.1611]], "relaxed_in": "r²SCAN", "starting_structure": "a calculated one from the Alexandria database", "slab": {"atoms": 12, "thickness_A": 20.2, "surface_cell": {"a": 3.35, "b": 3.35, "gamma": 90.0}}}, "ground_state": {"method": "r²SCAN", "program": "dft", "energy_above_hull_meV_per_atom": 0, "magnetic_order": "none"}, "run_times": {"this_property": ["The learned potential PET-OMat, first guess at the structure, which DFT may not use (6 atoms): 7 s on 4 vCPUs (Intel Xeon).", "The learned potential PET-OMat, screening and relaxations of candidate slabs, 3 runs (at most 112 atoms): from 32 s (1 face) to 1.9 min (14 faces) on 16 vCPUs (Intel Xeon), summing to 3.5 min.", "r²SCAN relaxation in a fixed cell, 4 runs (cell with vacuum): from 14 s (12 atoms, 121 k-points, 3 steps) to 4.8 min (60 atoms, 22 k-points, 6 steps) on 16 vCPUs, summing to 8.2 min.", "r²SCAN single point, 4 runs: from 32 s (6 atoms, 2,023 k-points) to 88 s (6 atoms, 2,142 k-points) on 4 vCPUs (Intel Xeon), summing to 4.5 min.", "r²SCAN single point, 4 runs: from 25 s (12 atoms, 1,020 k-points) to 2.9 min (60 atoms, 51 k-points, cell with vacuum) on 16 vCPUs (Intel Xeon), summing to 6.7 min.", "Together these used 5.2 vCPU-hours.", "These runs were for 4 cuts of its faces together."]}}